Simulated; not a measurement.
{"formula": "Li2AgPbF8", "space_group": "Cmmm", "property": "refractive index and optical absorption", "method": {"name": "r²SCAN by independent particles, moved to HSE06's gap, without excitons, local fields, phonons or spin–orbit coupling", "program": "dft", "known_error": "We have no test on magnets, and in our tests on 54 other crystals with direct gaps over 1.2 eV, it missed the refractive index measured below the gap by 3% on average."}, "notes": ["The onsets share the error of HSE06's gap. We have no test on such magnets, and in our tests on 44 magnetic insulators of 3d metals HSE06 missed the measured gap by 0.7 eV on average.", "The remaining notes are on the crystal's structure and ground state.", "r²SCAN can choose the wrong magnetic order, or give one to a crystal that really has none."], "caution": "Some of these results are doubtful; see the notes after them.", "values": {"refractive_index_at_long_wavelengths": 1.63, "electronic_permittivity": 2.67, "refractive_index_at_589_nm": 1.7, "refractive_index_at_589_nm_by_polarisation": {"along a": 1.92, "along b": 1.54, "along c": 1.61}, "birefringence_at_long_wavelengths": 0.265, "birefringence_at_589_nm": 0.381, "abbe_number": 8.3, "onset_of_direct_absorption_at_1_per_μm_eV": 3.08, "onset_above_band_gap_eV": 0.02, "onset_of_direct_absorption_at_10_per_μm_eV": 3.08, "direct_absorption_at_589_nm_per_μm": 0, "efficiency_of_an_ideal_solar_cell_0.5_μm_thick_by_direct_absorption_percent": 1.4}, "structure": {"cell": {"a": 6.65, "b": 6.591, "c": 6.945}, "sites": [["Li", "4k", 0, 0, 0.2192], ["Ag", "2b", 0.5, 0, 0], ["Pb", "2c", 0.5, 0, 0.5], ["F", "4g", 0.1935, 0, 0], ["F", "4h", 0.1942, 0, 0.5], ["F", "8n", 0, 0.2908, 0.2715]], "relaxed_in": "r²SCAN", "starting_structure": "a calculated one from the Alexandria database"}, "ground_state": {"method": "r²SCAN", "program": "dft", "energy_above_hull_meV_per_atom": 57, "magnetic_order": "antiferromagnetic"}, "notes_on_the_results": {"notes": ["Every transition is moved up by 1.73 eV, which makes the least direct gap 3.08 eV, as in HSE06. The band gap in HSE06 is 3.05 eV, and without phonons nothing is absorbed between the two.", "The transition across r²SCAN's least direct gap is weak: its Kane energy 2|p|²/m is 0.20 eV, as a mean over polarisations (0.60 along a, 0.00 along b and 0.01 along c). No transition at that point up to 3.0 eV higher has a mean Kane energy of 1 eV. But absorption is strong just above that gap, so the transition across the least direct gap doesn't describe the edge.", "Some polarisation reaches 1 per μm at 3.08 eV, and each has done so by 3.94 eV. But they don't all reach it at once until 4.75 eV. By axis, it is first reached at 3.08 eV along a, 3.76 eV along b and 3.08 eV along c.", "Up to 10 eV, the mean ε₂, smoothed by 0.1 eV, has peaks of 2.3 at 5.2 eV, 2.0 at 6.6 eV and 2.0 at 9.6 eV.", "Sunlight (AM1.5G) offers 1.6 mA/cm² above the band gap of 3.05 eV, of which a film 500 nm thick on a mirror, with no reflection at its front, absorbs 0.6. With only the radiative loss of a perfect absorber with that gap, a film's efficiency would be 1.4%. That is as uncertain as the absorption near the edge.", "The shift exceeds the gap that it corrects, so the strength of the absorption near the edge is uncertain. Where that absorption is strong, the index is uncertain too, even at long wavelengths. In a magnet one shift for all transitions is crude, and those within an ion's own shell, which colour many such crystals, are missing. If p, d or f levels of Pb form a band edge, spin–orbit coupling mixes them, which can brighten a weak or forbidden transition, though not one that parity forbids, and can shrink the spread between polarisations.", "The order of its spins splits polarisations that the given structure makes alike, so the spread of the onsets is unsure, and the birefringence may owe something to that order.", "The remaining notes are on the crystal's structure and ground state.", "Without a U, the gap in r²SCAN of a compound with moments on an open d shell can be several times too narrow."]}, "run_times": {"this_property": ["HSE06 single point with band energies (24 atoms, 30 k-points, bands at 11 k-points, spin-polarised): 90 s on 16 vCPUs (Intel Xeon).", "r²SCAN single point with independent-particle optics (24 atoms, 128 k-points, 163 bands, k·p interpolation between the k-points, spin-polarised): 1.9 min on 16 vCPUs (Intel Xeon).", "r²SCAN single point with independent-particle optics (24 atoms, 128 k-points, 1 k-point for the optics, 31 empty bands, spin-polarised): 37 s on 16 vCPUs (Intel Xeon).", "Together these used 63 vCPU-minutes."]}}